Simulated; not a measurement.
{"formula": "Y2PaMoO8", "space_group": "Cmmm", "property": "refractive index and optical absorption", "method": {"name": "r²SCAN by independent particles, moved to HSE06's gap, without excitons, local fields, phonons or spin–orbit coupling", "program": "dft", "known_error": "We have no test on magnets, and in our tests on 54 other crystals with direct gaps over 1.2 eV, it missed the refractive index measured below the gap by 3% on average."}, "notes": ["Spin–orbit coupling, which is left out, may change the gap and this spectrum.", "The onsets share the error of HSE06's gap. In our one test on a magnet of a 4d or 5d metal HSE06's gap was about 2 eV wider than the measured one, and in 44 magnetic insulators of 3d metals it missed by 0.7 eV on average.", "The remaining notes are on the crystal's structure and ground state.", "Few compounds of Pa have been made, so a missing competing phase is likelier than usual.", "r²SCAN can choose the wrong magnetic order, or give one to a crystal that really has none."], "caution": "Some of these results are doubtful; see the notes after them.", "structure": {"cell": {"a": 6.964, "b": 7.124, "c": 6.795}, "sites": [["Y", "4k", 0, 0, 0.2565], ["Pa", "2b", 0.5, 0, 0], ["Mo", "2c", 0.5, 0, 0.5], ["O", "4g", 0.1975, 0, 0], ["O", "4h", 0.2293, 0, 0.5], ["O", "8n", 0, 0.3167, 0.2668]], "relaxed_in": "r²SCAN", "starting_structure": "a calculated one from the Alexandria database"}, "values": {"refractive_index_at_long_wavelengths": 2.1, "electronic_permittivity": 4.43, "refractive_index_at_589_nm": 2.18, "refractive_index_at_589_nm_by_polarisation": {"along a": 2.25, "along b": 2.04, "along c": 2.23}, "birefringence_at_long_wavelengths": 0.208, "birefringence_at_589_nm": 0.214, "abbe_number": null, "onset_of_direct_absorption_at_1_per_μm_eV": 2.84, "onset_above_band_gap_eV": 0.58, "onset_of_direct_absorption_at_10_per_μm_eV": 4.33, "direct_absorption_at_589_nm_per_μm": 0, "efficiency_of_an_ideal_solar_cell_0.5_μm_thick_by_direct_absorption_percent": 6.5}, "ground_state": {"method": "r²SCAN", "program": "dft", "energy_above_hull_meV_per_atom": 147, "magnetic_order": "antiferromagnetic"}, "notes_on_the_results": {"notes": ["Every transition is moved up by 1.34 eV, which makes the least direct gap 2.27 eV, as in HSE06. That is also its band gap, to within 0.02 eV.", "The transition across r²SCAN's least direct gap is forbidden or nearly so: its Kane energy 2|p|²/m is under 0.01 eV. No transition at that point up to 3.0 eV higher has a mean Kane energy of 1 eV.", "Direct absorption that is under 1 per μm, but can still matter in a thick piece, begins at the least direct gap of 2.27 eV.", "Some polarisation reaches 1 per μm at 2.33 eV, but from 2.41 to 2.82 eV none does, and only at 4.42 eV do they all. By axis, it is first reached at 4.33 eV along a, 2.83 eV along b and 3.62 eV along c. In between, the strongest absorption falls back to 0.07 per μm, at 4.12 eV.", "Up to 9 eV, the mean ε₂, smoothed by 0.1 eV, has peaks of 0.42 at 2.9 eV, 1.3 at 4.4 eV and 6.5 at 5.6 eV.", "The mean index rises by 0.0573 from 656 to 486 nm, for an Abbe number of 20.5, which doesn't count, since the crystal absorbs at or near those wavelengths.", "Sunlight (AM1.5G) offers 9.7 mA/cm² above the band gap of 2.26 eV, of which a film 500 nm thick on a mirror, with no reflection at its front, absorbs 3.6. With only the radiative loss of a perfect absorber with that gap, a film's efficiency would be 6.5%. That is as uncertain as the absorption near the edge.", "The shift exceeds the gap that it corrects, so the strength of the absorption near the edge is uncertain. Where that absorption is strong, the index is uncertain too, even at long wavelengths. In a magnet one shift for all transitions is crude, and those within an ion's own shell, which colour many such crystals, are missing. With Pa, spin–orbit coupling could lower the edge by anything from almost nothing to about 1.2 eV, and no value from this spectrum is corrected for that. If p, d or f levels of Pa form a band edge, spin–orbit coupling mixes them, which can brighten a weak or forbidden transition, though not one that parity forbids, and can shrink the spread between polarisations. r²SCAN misplaces the f levels of Pa, so the transitions from or to them are unreliable.", "The order of its spins splits polarisations that the given structure makes alike, so the spread of the onsets is unsure, and the birefringence may owe something to that order.", "A weaker band lies below the main absorption, and the onset at 1 per μm may be either's.", "The remaining notes are on the crystal's structure and ground state.", "Without a U, the gap in r²SCAN of a compound with moments on an open d shell can be several times too narrow."]}, "run_times": {"this_property": ["HSE06 single point with band energies (24 atoms, 30 k-points, bands at 9 k-points, spin-polarised): 12 min on 16 vCPUs (Intel Xeon).", "r²SCAN single point with independent-particle optics, 2 runs (24 atoms, 108 k-points, spin-polarised): 1.8 min (1 k-point for the optics, 85 empty bands) and 15 min (127 empty bands, k·p interpolation between the k-points) on 16 vCPUs.", "Together these used 7.5 vCPU-hours."]}}